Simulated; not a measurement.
{"formula": "Ca2Ni3RhSn4", "space_group": "P-4m2", "property": "orbital make-up of the electronic states", "method": {"name": "r²SCAN, with Löwdin's projections of the states", "program": "our DFT code", "known_error": "In our tests on 61 crystals, our DFT code and VASP agreed within 0.05 eV on a centre and 1 point on a share nine times in ten, but another choice of orbitals often changes a share by 10 to 60% of itself, and typically moves a centre by 0.1 eV, or by 0.3 for an early metal's d and 0.7 for a metal's p."}, "notes": ["Our DFT code projects the states on free atoms' orbitals, made orthogonal by Löwdin's method, and our own script averages over energy, so counts and shares are approximate.", "A shell's centre is the mean energy of the middle 80% of its filled states, over all its element's atoms, and its marks are the means around their 10% and 90% points. Its count includes its share of the bonds, so a formally empty shell has one too.", "Energies are from the Fermi level, and states are counted down to −12 eV, or −17 for Sn 5s and Sn 5p. A shell may have gaps between its marks, so its centre is a mean and needn't be a level. Weight in a distant band can pull a mark far out, and the centre too.", "Densities of states are of both spins, and are converged to about 5%, except beside narrow peaks and in dips. Those at the Fermi level are averaged over about 0.1 eV, so beside a steep edge they take in its tail.", "The rest of the states lies in shells that aren't named, such as most elements' outer s, or in no orbital, as between the atoms. Most metals' empty p shells aren't projected on, so their neighbours' counts and shares take in part of that weight.", "The empty d shell of Ca is projected on for the shares, and not for the counts.", "The d shell of Ca is wide enough to take in part of the neighbours' states, so its weight at the Fermi level can be too high.", "These states are calculated without spin–orbit coupling, which would split Sn 5p."], "caution": "The crystal's structure or ground state is in some doubt; see the notes after the results.", "structure": {"cell": {"a": 4.346, "c": 10.578}, "sites": [["Ca", "2g", 0, 0.5, 0.2474], ["Ni", "1a", 0, 0, 0], ["Ni", "2g", 0, 0.5, 0.6302], ["Rh", "1b", 0.5, 0.5, 0], ["Sn", "1c", 0.5, 0.5, 0.5], ["Sn", "1d", 0, 0, 0.5], ["Sn", "2g", 0, 0.5, 0.867]], "relaxed_in": "r²SCAN", "starting_structure": "a calculated one from the Alexandria database"}, "values": {"filled_shells": {"Ni 3d": {"electrons_per_atom": 9.0, "centre_eV": -1.8, "lower_mark_eV": -2.9, "upper_mark_eV": -1.0}, "Rh 4d": {"electrons_per_atom": 8.5, "centre_eV": -2.51, "lower_mark_eV": -4.0, "upper_mark_eV": -1.2}, "Sn 5s": {"electrons_per_atom": 1.5, "centre_eV": -7.76, "lower_mark_eV": -9.8, "upper_mark_eV": -3.2}, "Sn 5p": {"electrons_per_atom": 3.1, "centre_eV": -3.05, "lower_mark_eV": -6.0, "upper_mark_eV": -0.6}}, "states_at_the_fermi_level_per_eV_per_atom": 0.48, "mean_states_per_eV_per_atom_in_ranges_from_the_fermi_level": {"−1.5 to 0 eV": 0.81, "−0.3 to 0 eV": 0.53, "0 to 0.3 eV": 0.5, "0 to 1.5 eV": 0.44}, "shares_at_the_fermi_level_percent": {"Sn 5p": 33, "Ni 3d": 29, "Ca 3d": 14, "Rh 4d": 12, "Sn 5s": 3, "the rest": 8}, "states_at_the_fermi_level_per_eV_per_atom_of_its_element": {"Ca 3d": 0.34, "Ni 3d": 0.47, "Rh 4d": 0.59, "Sn 5s": 0.034, "Sn 5p": 0.4}}, "ground_state": {"method": "r²SCAN", "program": "our DFT code", "energy_above_hull_meV_per_atom": 37, "magnetic_order": "ferromagnetic", "kind_of_order_is_decided_in_this_method": false}, "notes_on_the_results": {"notes": ["Within 1.5 eV of the Fermi level the density of states, per eV and atom and averaged over about 0.1 eV, is highest (2.34) at the lower end of that range. Within 1.5 eV of the Fermi level it is lowest (0.33) at the upper end of that range.", "The remaining notes are on the crystal's structure and ground state.", "The magnetic order is undecided, since the lowest states are too close to rank with confidence. DFT often gives a metal weak moments that the real one lacks, so this one's may not be real."]}, "run_times": {"this_property": ["Our DFT code, r²SCAN single point with density of states, 2 runs (10 atoms, 256 k-points, 1,575-point k-mesh for the density of states, spin-polarised): 77 to 80 s each on 16 vCPUs (AMD EPYC).", "Of these, the runs added for the analysis of the shells (methods run: r²SCAN) used 21 vCPU-minutes.", "Of these, the runs added for the analysis of the Fermi level (methods run: r²SCAN) used 21 vCPU-minutes.", "A calculation may also rest on runs that weren't added for it."]}}